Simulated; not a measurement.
{"subject": "Diffusion of Ta along the coincidence interface of Ir(111) with Si-terminated 3C-SiC(111)", "series": ["Solutes and the host's own atoms diffusing along the coincidence interface of Ir(111) with Si-terminated 3C-SiC(111), in which the moving element changes", "Diffusion of Ta along interfaces of Ir (fcc), in which the liner or cap changes"], "method": "Plane-wave PAW r²SCAN, at a cutoff of 570 eV, with no spin–orbit coupling, zero-point energy, tunnelling or entropy. The periodic cell has 144 sites and one defect, 9.4 Å from its images. Its size is fixed, as are the atoms at its second interface, 13.2 Å away through the Ir and 10.3 Å on the other side. The perfect crystal's cell has 108 sites, and meshes that are about as dense. A learned potential proposed the defect's forms and the hops between them, some of several atoms at once, from 4.5 Å into the Ir, where heights are negative, to 1.0 Å beyond the interface. The guest wasn't tried on the sites of the SiC or inside that, where it may lie lower. An optimiser of ours then relaxed on r²SCAN's forces the forms that might be lowest, and the forms and saddles of the lowest routes, aiming at 0.03 eV/Å, on 6 k-points and with a Gaussian smearing of 0.25 eV. Those runs had no spin. Hops in which atoms pass from site to site in a ring round the cell were left out. Each relaxed hop was traced from end to end, in steps that move no atom by more than about 1 Å, so a short one may have no points but its ends and its top. No frequencies were calculated. Each energy is a single point on 31 k-points, with a search for lower electronic states, extrapolated from a smearing of 0.15 eV. There the program solves a few k-points and interpolates to the rest, and the search's trials take a coarser mesh. The other methods are such single points on r²SCAN's deciding structures, on 31 k-points, scaled to their own volume of Ir: PBEsol (390 eV, lengths × 0.9959) and RPBE (390 eV, lengths × 1.011). Lengths, charges and moments are r²SCAN's. A route is a chain of hops that carries Ta on without end, at least partly along the named direction, and its migration barrier is its highest point over that defect's lowest form. A guest and its vacancy or extra atom travel together, within about half the cell's width, so routes on which they part are left out. Each activation energy counts from the lowest state in its own cell, so where the interface binds the mover it can have a higher one than the crystal and still carry more. An activation energy adds the cost of forming that defect from the lowest state of Ta in the same cell, with the host's atoms taken from or given to the perfect crystal.", "known_errors": "In random cases without a gap, a second search, twice as hard and on another potential, changed the easiest direction's value by 0.03 eV on average (2% of the mean value), and by over 0.1 eV in 4 of 32, and the other direction's by 0.02 eV on average (1% of the mean value), and by over 0.1 eV in 3 of 32. In tests, mostly of metals' grain boundaries, a new search in a cell of about twice the area changed the easiest direction's value by 0.15 eV on average (8% of the mean value), and by over 0.1 eV in 7 of 12, and the other direction's by 0.13 eV on average (6% of the mean value), and by over 0.1 eV in 3 of 11. One ordered boundary or interface at 0 K isn't a real one, which is more disordered and has many routes.", "lab_check": "This sort missed its lab check, of activation energies along wires' interfaces. Differences between liners or caps were off by 0.39 eV, or 128% of their measured size. Real liners and caps are often amorphous, and ours are crystals.", "clean_interface": {"method": "r²SCAN", "surface_cells_of_wire_and_partner": [4, 3], "angle_between_their_shortest_lattice_vectors_deg": 30.0, "wire_strain_percent": 0, "partner_principal_strains_percent": [1.9, 1.9], "wire_thickness_A": 13.2, "partner_thickness_A": 10.3, "wire_atoms_in_a_full_layer": 12, "wire_atoms_added_at_the_interface": 0, "wires_outer_layers": [{"atoms": 12, "spacing_from_the_partners_first_layer_A": 2.29}], "pairs_across_the_interface": {"Ir-C": {"shortest_A": 2.82}, "Ir-Si": {"shortest_A": 2.41, "within_3.02_A": {"pairs_per_nm2": 23.4, "mean_A": 2.69}}}, "work_of_separation_J_m2": 4.42, "work_of_parting_one_layer_within_the_wire_J_m2": 4.22, "found_by": "learned potentials' searches over translations and the number of the wire's atoms, with the lowest forms relaxed in r²SCAN. The orientation and termination were chosen, and the interface was kept sharp."}, "in_the_perfect_crystal": [{"defect": "Ta on a site", "searched": {"PET-MAD": {"starts": 5, "forms": 1}, "r²SCAN": {"forms": 1}}, "forms": [{"form": "A", "Ta": {"neighbours_A": {"Ir": [2.72, 2.72, 2.72, 2.72, 2.72, 2.72, 2.72, 2.72, 2.72, 2.72, 2.72, 2.72]}, "next_atom_beyond_those_A": 3.84, "Voronoi_volume_A3": 14.2, "from_the_nearest_Ir_site_A": 0.0, "Bader_charge_e": 1.77}, "over_the_lowest_form_eV": {"r²SCAN": 0.0}}], "lowest_form_over_the_lowest_state_of_Ta_here_eV": {"r²SCAN": 0.0, "PBEsol": 0.0, "RPBE": 0.0}}, {"defect": "Ta in place of Ir, with one Ir vacancy", "searched": {"PET-MAD": {"starts": 20, "forms": 5, "paths": 15}, "r²SCAN": {"forms": 3, "paths": 2, "further_tops_looked_at": 2}}, "forms": [{"form": "A", "Ta": {"neighbours_A": {"Ir": [2.7, 2.7, 2.7, 2.7, 2.72, 2.72, 2.73, 2.74, 2.74, 2.74, 2.74, 2.78]}, "next_atom_beyond_those_A": 3.81, "Voronoi_volume_A3": 14.3, "from_the_nearest_Ir_site_A": 0.05, "Bader_charge_e": 1.78}, "emptiest_Ir_site_before_it_was_emptied": {"neighbours_A": {"Ir": [2.72, 2.72, 2.72, 2.72, 2.72, 2.72, 2.72, 2.72, 2.72, 2.72, 2.72, 2.72]}, "next_atom_beyond_those_A": 3.84, "Voronoi_volume_A3": 14.2}, "nearest_atom_to_that_site_now_A": 2.66, "Ta_to_that_A": 5.39, "over_the_lowest_form_eV": {"r²SCAN": 0.0}}, {"form": "B", "Ta": {"neighbours_A": {"Ir": [2.71, 2.71, 2.71, 2.72, 2.72, 2.72, 2.72, 2.72, 2.72, 2.72, 2.74, 2.74]}, "next_atom_beyond_those_A": 3.84, "Voronoi_volume_A3": 14.2, "from_the_nearest_Ir_site_A": 0.0, "Bader_charge_e": 1.76}, "emptiest_Ir_site_before_it_was_emptied": {"neighbours_A": {"Ir": [2.72, 2.72, 2.72, 2.72, 2.72, 2.72, 2.72, 2.72, 2.72, 2.72, 2.72, 2.72]}, "next_atom_beyond_those_A": 3.84, "Voronoi_volume_A3": 14.2}, "nearest_atom_to_that_site_now_A": 2.67, "Ta_to_that_A": 4.71, "over_the_lowest_form_eV": {"r²SCAN": 0.24}}, {"form": "C", "Ta": {"neighbours_A": {"Ir": [2.67, 2.67, 2.67, 2.67, 2.71, 2.71, 2.76, 2.76, 2.76, 2.76, 2.78]}, "next_atom_beyond_those_A": 3.74, "Voronoi_volume_A3": 15.4, "from_the_nearest_Ir_site_A": 0.09, "Bader_charge_e": 1.77}, "emptiest_Ir_site_before_it_was_emptied": {"neighbours_A": {"Ir": [2.72, 2.72, 2.72, 2.72, 2.72, 2.72, 2.72, 2.72, 2.72, 2.72, 2.72, 2.72]}, "next_atom_beyond_those_A": 3.84, "Voronoi_volume_A3": 14.2}, "nearest_atom_to_that_site_now_A": 2.63, "Ta_to_that_A": 2.63, "over_the_lowest_form_eV": {"r²SCAN": 0.24}}], "lowest_form_over_the_lowest_state_of_Ta_here_eV": {"r²SCAN": 1.54, "PBEsol": 1.79, "RPBE": 1.46}, "main_hops": [{"hop": 1, "between_forms": ["C", "C"], "atoms_that_move_A": [["Ta", 2.54]], "Ta_at_the_top": {"neighbours_A": {"Ir": [2.49, 2.49, 2.49, 2.49, 2.95, 2.95, 2.95, 2.95]}, "next_atom_beyond_those_A": 3.58, "Voronoi_volume_A3": 17.9, "Bader_charge_e": 1.77}, "top_over_its_two_ends_eV": {"r²SCAN": [2.39, 2.39]}, "top_over_the_lowest_form_eV": {"r²SCAN": 2.62}}, {"hop": 2, "between_forms": ["C", "B"], "atoms_that_move_A": [["Ir", 2.66]], "Ir_at_the_top": {"neighbours_A": {"Ir": [2.49, 2.49, 2.49, 2.5, 2.86, 2.91, 2.91, 2.96]}, "next_atom_beyond_those_A": 3.53, "Voronoi_volume_A3": 17.8, "Bader_charge_e": 0.06}, "top_over_its_two_ends_eV": {"r²SCAN": [2.6, 2.6]}, "top_over_the_lowest_form_eV": {"r²SCAN": 2.84}}], "lowest_route_in_any_direction": {"hops_in_a_repeat": 7, "repeat_A": 2.72, "highest_hop": 2, "migration_barrier_eV": {"r²SCAN": 2.84, "PBEsol": 2.95, "RPBE": 2.65}}}, {"defect": "Ta as an interstitial, or on a site beside an interstitial Ir atom", "not_calculated": "The learned potential put this defect's forms, and any routes that it found, over 1 eV above another's."}], "at_the_interface": [{"defect": "Ta on a site", "searched": {"PET-MAD": {"starts": 20, "forms": 4}, "r²SCAN": {"forms": 2}}, "forms": [{"form": "A", "Ta": {"height_A": -0.97, "neighbours_A": {"C": [2.54], "Ir": [2.67, 2.67, 2.67, 2.79, 2.79, 2.79, 2.81, 2.81, 2.81], "Si": [2.88, 2.88, 2.88]}, "next_atom_beyond_those_A": 3.94, "Voronoi_volume_A3": 14.8, "from_the_nearest_Ir_site_A": 0.18, "Bader_charge_e": 1.75}, "over_the_lowest_form_eV": {"r²SCAN": 0.0}}, {"form": "B", "Ta": {"height_A": -3.29, "neighbours_A": {"Ir": [2.65, 2.68, 2.69, 2.71, 2.71, 2.72, 2.73, 2.73, 2.74, 2.75, 2.76, 2.77]}, "next_atom_beyond_those_A": 3.77, "Voronoi_volume_A3": 14.2, "from_the_nearest_Ir_site_A": 0.07, "Bader_charge_e": 1.77}, "over_the_lowest_form_eV": {"r²SCAN": 0.09}}], "lowest_form_over_the_lowest_state_of_Ta_here_eV": {"r²SCAN": 0.0, "PBEsol": 0.0, "RPBE": 0.0}}, {"defect": "Ta in place of Ir, with one Ir vacancy", "searched": {"PET-MAD": {"starts": 96, "forms": 64, "paths": 194}, "r²SCAN": {"forms": 18, "paths": 18, "further_tops_looked_at": 32}}, "forms": [{"form": "A", "Ta": {"height_A": -1.0, "neighbours_A": {"C": [2.57], "Ir": [2.67, 2.67, 2.67, 2.79, 2.79, 2.79, 2.86, 2.86, 2.86], "Si": [2.89, 2.9, 2.9]}, "next_atom_beyond_those_A": 3.92, "Voronoi_volume_A3": 15.1, "from_the_nearest_Ir_site_A": 0.15, "Bader_charge_e": 1.79}, "emptiest_Ir_site_before_it_was_emptied": {"height_A": -1.15, "neighbours_A": {"Ir": [2.67, 2.67, 2.67, 2.7, 2.7, 2.7, 2.77, 2.77, 2.77], "C": [2.82], "Si": [2.97, 2.97, 2.97]}, "next_atom_beyond_those_A": 3.84, "Voronoi_volume_A3": 14.8}, "nearest_atom_to_that_site_now_A": 2.58, "Ta_to_that_A": 5.44, "over_the_lowest_form_eV": {"r²SCAN": 0.0}}, {"form": "B", "Ta": {"height_A": -0.98, "neighbours_A": {"C": [2.54], "Ir": [2.69, 2.69, 2.69, 2.8, 2.8, 2.8, 2.81, 2.81, 2.81], "Si": [2.88, 2.88, 2.88]}, "next_atom_beyond_those_A": 3.94, "Voronoi_volume_A3": 14.9, "from_the_nearest_Ir_site_A": 0.17, "Bader_charge_e": 1.78}, "emptiest_Ir_site_before_it_was_emptied": {"height_A": -1.15, "neighbours_A": {"Ir": [2.67, 2.67, 2.67, 2.7, 2.7, 2.7, 2.77, 2.77, 2.77], "C": [2.82], "Si": [2.97, 2.97, 2.97]}, "next_atom_beyond_those_A": 3.84, "Voronoi_volume_A3": 14.8}, "nearest_atom_to_that_site_now_A": 2.64, "Ta_to_that_A": 5.44, "over_the_lowest_form_eV": {"r²SCAN": 0.04}}, {"form": "C", "Ta": {"height_A": -3.29, "neighbours_A": {"Ir": [2.66, 2.66, 2.68, 2.7, 2.72, 2.72, 2.73, 2.73, 2.76, 2.77, 2.8]}, "next_atom_beyond_those_A": 3.7, "Voronoi_volume_A3": 15.4, "from_the_nearest_Ir_site_A": 0.11, "Bader_charge_e": 1.77}, "emptiest_Ir_site_before_it_was_emptied": {"height_A": -3.35, "neighbours_A": {"Ir": [2.69, 2.7, 2.7, 2.7, 2.7, 2.71, 2.71, 2.72, 2.73, 2.73, 2.73, 2.74]}, "next_atom_beyond_those_A": 3.8, "Voronoi_volume_A3": 14.2}, "nearest_atom_to_that_site_now_A": 2.59, "Ta_to_that_A": 2.65, "over_the_lowest_form_eV": {"r²SCAN": 0.79}}, {"form": "D", "Ta": {"height_A": -3.3, "neighbours_A": {"Ir": [2.67, 2.68, 2.69, 2.69, 2.7, 2.72, 2.74, 2.74, 2.75, 2.75, 2.78]}, "next_atom_beyond_those_A": 3.71, "Voronoi_volume_A3": 15.3, "from_the_nearest_Ir_site_A": 0.08, "Bader_charge_e": 1.77}, "emptiest_Ir_site_before_it_was_emptied": {"height_A": -3.35, "neighbours_A": {"Ir": [2.69, 2.7, 2.7, 2.7, 2.7, 2.71, 2.71, 2.72, 2.73, 2.73, 2.73, 2.74]}, "next_atom_beyond_those_A": 3.8, "Voronoi_volume_A3": 14.2}, "nearest_atom_to_that_site_now_A": 2.63, "Ta_to_that_A": 2.67, "over_the_lowest_form_eV": {"r²SCAN": 0.84}}, {"form": "E", "Ta": {"height_A": -3.29, "neighbours_A": {"Ir": [2.63, 2.68, 2.7, 2.71, 2.71, 2.72, 2.73, 2.74, 2.74, 2.75, 2.75, 2.77]}, "next_atom_beyond_those_A": 3.75, "Voronoi_volume_A3": 14.2, "from_the_nearest_Ir_site_A": 0.1, "Bader_charge_e": 1.77}, "emptiest_Ir_site_before_it_was_emptied": {"height_A": -1.14, "neighbours_A": {"Si": [2.41], "Ir": [2.67, 2.69, 2.72, 2.72, 2.72, 2.72, 2.73, 2.74, 2.77]}, "next_atom_beyond_those_A": 3.35, "Voronoi_volume_A3": 14.8}, "nearest_atom_to_that_site_now_A": 2.34, "Ta_to_that_A": 4.72, "over_the_lowest_form_eV": {"r²SCAN": 1.09}}, {"form": "F", "Ta": {"height_A": -3.26, "neighbours_A": {"Ir": [2.63, 2.66, 2.69, 2.71, 2.71, 2.72, 2.74, 2.74, 2.75, 2.76, 2.78, 2.78]}, "next_atom_beyond_those_A": 3.77, "Voronoi_volume_A3": 14.2, "from_the_nearest_Ir_site_A": 0.1, "Bader_charge_e": 1.77}, "emptiest_Ir_site_before_it_was_emptied": {"height_A": -1.14, "neighbours_A": {"Si": [2.41], "Ir": [2.67, 2.69, 2.72, 2.72, 2.72, 2.72, 2.73, 2.74, 2.77]}, "next_atom_beyond_those_A": 3.35, "Voronoi_volume_A3": 14.8}, "nearest_atom_to_that_site_now_A": 2.31, "Ta_to_that_A": 3.84, "over_the_lowest_form_eV": {"r²SCAN": 1.15}}], "lowest_form_over_the_lowest_state_of_Ta_here_eV": {"r²SCAN": 0.94, "PBEsol": 1.22, "RPBE": 0.9}, "main_hops": [{"hop": 1, "between_forms": ["C", "D"], "atoms_that_move_A": [["Ta", 2.58]], "Ta_at_the_top": {"height_A": -3.09, "neighbours_A": {"Ir": [2.47, 2.48, 2.5, 2.63, 2.75, 2.81]}, "next_atom_beyond_those_A": 3.17, "Voronoi_volume_A3": 17.8, "Bader_charge_e": 1.78}, "top_over_its_two_ends_eV": {"r²SCAN": [2.16, 2.11]}, "top_over_the_lowest_form_eV": {"r²SCAN": 2.95}}, {"hop": 2, "between_forms": ["one that isn't listed", "one that isn't listed"], "atoms_that_move_A": [["Ir", 2.66]], "Ir_at_the_top": {"height_A": -3.09, "neighbours_A": {"Ta": [2.44], "Ir": [2.51, 2.58, 2.63, 2.64, 2.75]}, "next_atom_beyond_those_A": 3.12, "Voronoi_volume_A3": 17.8, "Bader_charge_e": -0.18}, "top_over_the_lowest_form_eV": {"r²SCAN": 3.03}}, {"hop": 3, "between_forms": ["one that isn't listed", "one that isn't listed"], "atoms_that_move_A": [["Ir", 2.65]], "Ir_at_the_top": {"height_A": -2.17, "neighbours_A": {"Ir": [2.46, 2.49, 2.55, 2.57, 2.75, 2.79]}, "next_atom_beyond_those_A": 3.12, "Voronoi_volume_A3": 18.1, "Bader_charge_e": 0.04}, "top_over_the_lowest_form_eV": {"r²SCAN": 3.03}}, {"hop": 4, "between_forms": ["E", "F"], "atoms_that_move_A": [["Ir", 2.73]], "Ir_at_the_top": {"height_A": -0.75, "neighbours_A": {"Si": [2.27, 2.83], "Ir": [2.49, 2.51, 2.64], "C": [2.58]}, "next_atom_beyond_those_A": 3.05, "Voronoi_volume_A3": 17.8, "Bader_charge_e": -0.55}, "top_over_its_two_ends_eV": {"r²SCAN": [1.95, 1.89]}, "top_over_the_lowest_form_eV": {"r²SCAN": 3.04}}, {"hop": 5, "between_forms": ["one that isn't listed", "one that isn't listed"], "atoms_that_move_A": [["Ir", 2.63]], "Ir_at_the_top": {"height_A": -3.22, "neighbours_A": {"Ir": [2.47, 2.48, 2.51, 2.53, 2.71, 2.8, 3.03, 3.09]}, "next_atom_beyond_those_A": 3.43, "Voronoi_volume_A3": 17.7, "Bader_charge_e": 0.1}, "top_over_the_lowest_form_eV": {"r²SCAN": 3.07}}], "lowest_route_along_[-101]": {"hops_in_a_repeat": 25, "repeat_A": {"[-101]": 5.44, "[1-21]": 0.0}, "highest_hop": 5, "migration_barrier_eV": {"r²SCAN": 3.07, "PBEsol": 3.24, "RPBE": 2.86}}, "lowest_route_along_[1-21]": {"hops_in_a_repeat": 25, "repeat_A": {"[-101]": 2.72, "[1-21]": 4.71}, "highest_hop": 5, "migration_barrier_eV": {"r²SCAN": 3.07, "PBEsol": 3.24, "RPBE": 2.86}}}, {"defect": "Ta as an interstitial, or on a site beside an interstitial Ir atom", "not_calculated": "The learned potential put this defect's forms, and any routes that it found, over 1 eV above another's."}], "result": {"in the perfect crystal": {"carried_in_r²SCAN_by": "Ta in place of Ir, with one Ir vacancy", "activation_energy_eV": {"r²SCAN": 4.38, "PBEsol": 4.73, "RPBE": 4.11}}, "along [-101]": {"carried_in_r²SCAN_by": "Ta in place of Ir, with one Ir vacancy", "activation_energy_eV": {"r²SCAN": 4.01, "PBEsol": 4.46, "RPBE": 3.76}}, "along [1-21]": {"carried_in_r²SCAN_by": "Ta in place of Ir, with one Ir vacancy", "activation_energy_eV": {"r²SCAN": 4.01, "PBEsol": 4.46, "RPBE": 3.76}}, "segregation_energy_eV_negative_if_bound": {"r²SCAN": -0.18, "PBEsol": -0.27, "RPBE": -0.15}, "easiest_top_over_the_lowest_state_in_the_perfect_crystal_eV": {"r²SCAN": 3.84, "PBEsol": 4.19, "RPBE": 3.61}, "easiest_direction_less_the_perfect_crystal_eV": {"r²SCAN": -0.36, "PBEsol": -0.27, "RPBE": -0.35}, "agreement": "The methods agree on the sign. In r²SCAN, PBEsol and RPBE the activation energy is lower along the interface. They span 0.09 eV, or 25% of the largest.", "with_the_segregation_energy_counted": {"about": "That difference plus the segregation energy is the change in the activation energy of the flux of Ta, while it's dilute and in equilibrium with the perfect crystal. A strongly bound one soon fills its sites, and then gains less.", "easiest_direction_less_the_perfect_crystal_eV": {"r²SCAN": -0.54, "PBEsol": -0.55, "RPBE": -0.5}, "agreement": "The methods agree on the sign. In r²SCAN, PBEsol and RPBE that flux has a lower activation energy along the interface. They span 0.05 eV, or 9% of the largest."}, "log10_rates": {"about": "The common logarithm of (kT/h) exp(−E/kT), per second, with that activation energy as E. The prefactor is assumed, and entropies and correlation are left out, so it may be off by a few powers of ten.", "at_100_C": {"easiest direction": {"r²SCAN": -41.3, "PBEsol": -47.3, "RPBE": -37.9, "spread": 9.4}, "perfect crystal": {"r²SCAN": -46.3, "PBEsol": -51.0, "RPBE": -42.6, "spread": 8.4}}, "at_400_C": {"easiest direction": {"r²SCAN": -16.9, "PBEsol": -20.2, "RPBE": -15.0, "spread": 5.2}, "perfect crystal": {"r²SCAN": -19.6, "PBEsol": -22.3, "RPBE": -17.6, "spread": 4.7}}}}, "structures": {"of": "Ta in place of Ir, with one Ir vacancy, at the interface, relaxed in r²SCAN", "cell_A": [[8.1561, 4.7089, 0.0], [-8.1561, 4.7089, 0.0], [0.0, 0.0, 23.4848]], "interface_at_z_A": 11.74, "symbols": "Si Si Si C C C Si Si Si C C C Si Si Si C C C Ir Ir Ir Ir Ir Ir Ir Ir Ir Ir Ir Ir Si Si Si C C C Si Si Si C C C Si Si Si C C C Si Si Si C C C Si Si Si C C C Si Si Si C C C Si Si Si C C C Si Si Si C C C Si Si Si C C C Ir Ir Ir Ir Ir Ir Ir Ir Ir Ir Ir Ir Ir Ir Ir Ir Ir Ir Ir Ir Ir Ir Ir Ir Ir Ir Ir Ir Ir Ir Ir Ir Ir Ir Ir Ir Ir Ir Ir Ir Ir Ir Ir Ir Ir Ir Ir Ir Ir Ir Ir Ir Ir Ir Ir Ir Ir Ir Ta", "lowest_form_A": [[2.73, 1.57, 20.45], [-2.7, 4.69, 20.45], [-0.01, 3.13, 20.45], [-1.8, 3.13, 20.97], [0.91, 1.56, 21.09], [0.91, 4.7, 21.06], [0.01, 6.28, 20.45], [-5.42, 9.4, 20.45], [-2.72, 7.84, 20.45], [-4.52, 7.84, 20.97], [-1.8, 6.27, 21.09], [-1.8, 9.41, 21.06], [5.45, 6.28, 20.45], [0.02, 9.4, 20.45], [2.71, 7.84, 20.45], [0.91, 7.84, 20.97], [3.63, 6.27, 21.09], [3.63, 9.41, 21.06], [0.9, 3.14, 23.01], [2.29, 0.78, 23.01], [4.99, 0.76, 23.01], [-1.8, 3.13, 23.06], [-1.82, 7.85, 23.01], [-0.43, 5.49, 23.01], [2.27, 5.46, 23.01], [-4.52, 7.84, 23.06], [3.62, 7.85, 23.01], [5.01, 5.49, 23.01], [7.7, 5.46, 23.01], [0.91, 7.84, 23.06], [2.86, 1.56, 12.89], [2.7, 4.66, 12.86], [-0.05, 3.24, 12.89], [-1.81, 3.13, 13.59], [0.91, 1.56, 13.31], [0.92, 4.71, 13.6], [0.92, 4.7, 15.45], [-1.81, 3.13, 15.44], [0.91, 1.56, 15.36], [-0.88, 1.56, 16.03], [-0.9, 4.71, 16.05], [1.82, 3.12, 16.03], [1.82, 3.12, 17.93], [-0.89, 1.56, 17.93], [-0.9, 4.7, 17.94], [-2.72, 4.71, 18.55], [0.02, 3.13, 18.55], [2.72, 1.55, 18.55], [0.09, 6.27, 12.89], [-0.06, 9.3, 12.89], [-2.75, 7.91, 12.89], [-4.52, 7.85, 13.59], [-1.8, 6.27, 13.4], [-1.81, 9.41, 13.6], [-1.81, 9.41, 15.45], [-4.52, 7.84, 15.44], [-1.8, 6.27, 15.39], [-3.61, 6.27, 16.05], [-3.62, 9.41, 16.05], [-0.9, 7.83, 16.05], [-0.9, 7.83, 17.94], [-3.61, 6.27, 17.94], [-3.62, 9.41, 17.94], [-5.44, 9.41, 18.55], [-2.7, 7.84, 18.55], [0.0, 6.26, 18.55], [5.49, 6.27, 12.86], [5.4, 9.33, 12.89], [2.71, 7.88, 12.86], [0.92, 7.84, 13.59], [3.63, 6.27, 13.43], [3.64, 9.4, 13.6], [3.64, 9.4, 15.45], [0.92, 7.83, 15.44], [3.63, 6.27, 15.38], [1.83, 6.27, 16.05], [1.81, 9.42, 16.03], [4.54, 7.83, 16.05], [4.54, 7.83, 17.94], [1.83, 6.27, 17.94], [1.81, 9.41, 17.93], [0.0, 9.41, 18.55], [2.74, 7.84, 18.55], [5.44, 6.26, 18.55], [2.27, 2.33, 1.75], [0.91, 4.7, 1.69], [-1.81, 4.71, 1.75], [-0.43, 2.34, 1.75], [3.63, 1.56, 3.95], [2.27, 3.91, 3.94], [-0.45, 3.91, 3.95], [0.91, 1.56, 3.98], [4.99, 0.79, 6.16], [-1.82, 3.14, 6.17], [0.93, 3.13, 6.18], [2.27, 0.76, 6.18], [-1.8, 4.7, 8.4], [-0.43, 2.34, 8.43], [2.26, 2.33, 8.42], [0.93, 4.71, 8.4], [-0.41, 3.88, 10.59], [3.58, 1.55, 10.59], [2.32, 4.04, 10.58], [-0.45, 7.04, 1.74], [-1.81, 9.4, 1.69], [-4.53, 9.42, 1.75], [-3.15, 7.05, 1.75], [0.92, 6.26, 3.94], [-0.44, 8.62, 3.95], [-3.16, 8.63, 3.94], [-1.81, 6.27, 3.97], [2.27, 5.49, 6.17], [-4.51, 7.85, 6.17], [-1.79, 7.84, 6.16], [-0.45, 5.47, 6.16], [-4.51, 9.43, 8.4], [-3.17, 7.05, 8.4], [-0.45, 7.06, 8.4], [-1.82, 9.42, 8.4], [-3.14, 8.57, 10.59], [-1.8, 6.27, 10.64], [0.86, 6.27, 10.59], [-0.43, 8.67, 10.59], [4.98, 7.04, 1.74], [3.63, 9.4, 1.69], [0.91, 9.42, 1.75], [2.28, 7.05, 1.75], [6.36, 6.26, 3.94], [4.99, 8.62, 3.94], [2.27, 8.63, 3.94], [3.63, 6.27, 3.97], [7.7, 5.5, 6.18], [0.92, 7.82, 6.17], [3.64, 7.84, 6.17], [4.99, 5.48, 6.17], [0.91, 9.43, 8.42], [2.29, 7.03, 8.4], [4.97, 7.05, 8.4], [3.63, 9.39, 8.4], [2.36, 8.52, 10.58], [6.22, 6.25, 10.58], [5.02, 8.67, 10.59], [0.92, 1.56, 10.74]], "top_of_the_easiest_route_A": [[2.73, 1.57, 20.45], [-2.7, 4.69, 20.45], [-0.01, 3.13, 20.45], [-1.8, 3.13, 20.97], [0.91, 1.56, 21.09], [0.91, 4.7, 21.06], [0.01, 6.28, 20.45], [-5.42, 9.4, 20.45], [-2.72, 7.84, 20.45], [-4.52, 7.84, 20.97], [-1.8, 6.27, 21.09], [-1.8, 9.41, 21.06], [5.45, 6.28, 20.45], [0.02, 9.4, 20.45], [2.71, 7.84, 20.45], [0.91, 7.84, 20.97], [3.63, 6.27, 21.09], [3.63, 9.41, 21.06], [0.9, 3.14, 23.01], [2.29, 0.78, 23.01], [4.99, 0.76, 23.01], [-1.8, 3.13, 23.06], [-1.82, 7.85, 23.01], [-0.43, 5.49, 23.01], [2.27, 5.46, 23.01], [-4.52, 7.84, 23.06], [3.62, 7.85, 23.01], [5.01, 5.49, 23.01], [7.7, 5.46, 23.01], [0.91, 7.84, 23.06], [2.83, 1.53, 12.82], [2.72, 4.62, 12.84], [-0.02, 3.17, 12.89], [-1.79, 3.12, 13.6], [0.93, 1.54, 13.38], [0.94, 4.68, 13.57], [0.93, 4.69, 15.44], [-1.8, 3.12, 15.45], [0.93, 1.55, 15.38], [-0.88, 1.55, 16.04], [-0.89, 4.69, 16.05], [1.82, 3.11, 16.04], [1.82, 3.12, 17.94], [-0.88, 1.55, 17.94], [-0.9, 4.7, 17.94], [-2.71, 4.7, 18.55], [0.02, 3.12, 18.55], [2.73, 1.54, 18.55], [0.1, 6.25, 12.87], [-0.01, 9.32, 12.88], [-2.74, 7.85, 12.97], [-4.53, 7.8, 13.58], [-1.78, 6.25, 13.45], [-1.79, 9.39, 13.6], [-1.8, 9.4, 15.46], [-4.53, 7.82, 15.44], [-1.79, 6.26, 15.41], [-3.6, 6.26, 16.04], [-3.62, 9.4, 16.04], [-0.89, 7.82, 16.05], [-0.89, 7.83, 17.94], [-3.61, 6.26, 17.94], [-3.62, 9.4, 17.94], [-5.43, 9.41, 18.55], [-2.7, 7.83, 18.55], [0.01, 6.25, 18.55], [5.53, 6.25, 12.89], [5.45, 9.35, 12.9], [2.71, 7.88, 12.87], [0.94, 7.82, 13.58], [3.64, 6.25, 13.42], [3.65, 9.4, 13.56], [3.64, 9.4, 15.43], [0.93, 7.82, 15.44], [3.64, 6.26, 15.38], [1.84, 6.26, 16.04], [1.83, 9.4, 16.04], [4.54, 7.82, 16.04], [4.54, 7.83, 17.93], [1.83, 6.26, 17.93], [1.82, 9.41, 17.93], [0.01, 9.41, 18.55], [2.74, 7.83, 18.55], [5.45, 6.25, 18.55], [2.26, 2.34, 1.73], [0.91, 4.7, 1.68], [-1.81, 4.72, 1.75], [-0.44, 2.35, 1.75], [3.62, 1.57, 3.9], [2.26, 3.93, 3.93], [-0.45, 3.94, 3.94], [0.91, 1.57, 3.97], [4.98, 0.78, 6.17], [-1.8, 3.14, 6.19], [0.91, 3.17, 6.16], [2.29, 0.77, 6.16], [-0.45, 2.43, 8.4], [2.17, 2.32, 8.34], [0.95, 4.76, 8.36], [-0.32, 3.93, 10.62], [0.98, 1.6, 10.6], [3.72, 1.68, 10.48], [2.45, 4.03, 10.49], [-0.45, 7.05, 1.75], [-1.81, 9.41, 1.68], [-4.53, 9.43, 1.74], [-3.15, 7.05, 1.74], [0.92, 6.29, 3.93], [-0.46, 8.63, 3.95], [-3.17, 8.63, 3.94], [-1.81, 6.29, 3.98], [2.26, 5.51, 6.17], [-4.56, 7.83, 6.13], [-1.84, 7.84, 6.25], [-0.47, 5.51, 6.18], [-3.88, 8.31, 8.52], [-0.42, 7.09, 8.42], [-1.7, 9.49, 8.38], [-2.97, 8.75, 10.83], [-1.73, 6.32, 10.61], [0.96, 6.29, 10.58], [-0.35, 8.71, 10.59], [4.98, 7.06, 1.75], [3.63, 9.41, 1.68], [0.9, 9.42, 1.76], [2.28, 7.06, 1.75], [6.35, 6.26, 3.94], [4.99, 8.63, 3.94], [2.28, 8.63, 3.94], [3.64, 6.27, 3.98], [7.7, 5.52, 6.17], [0.9, 7.85, 6.2], [3.65, 7.84, 6.18], [4.96, 5.45, 6.23], [0.95, 9.43, 8.38], [2.31, 7.07, 8.39], [4.99, 7.07, 8.39], [3.65, 9.43, 8.35], [2.35, 8.65, 10.6], [3.69, 6.33, 10.53], [6.34, 6.36, 10.6], [5.05, 8.73, 10.62], [-1.82, 4.81, 8.46]]}, "run_times": ["search for forms and paths on the learned potential PET-MAD, 22 runs (107 to 144 atoms): 2 to 3,888 s each on 8 vCPUs (AMD EPYC, Intel Xeon).", "search for forms and paths on the learned potential PET-MAD, 2 runs (143 to 145 atoms): 1,375 to 7,372 s each on 16 vCPUs (AMD EPYC).", "force constants on the learned potential PET-MAD, from which DFT's optimiser starts, 13 runs (143 to 144 atoms): 45 to 231 s each on 8 vCPUs (AMD EPYC, Intel Xeon).", "r²SCAN relaxations of forms, paths and saddles in the DFT code, 20 runs (143 to 144 atoms): 18 to 149 s each on one H100.", "r²SCAN single point, with a search for lower electronic states, in the DFT code, 19 runs (107 to 144 atoms): 42 to 68 s each on one H100.", "PBEsol stresses of the perfect crystal, for its lattice, in the DFT code (1 atoms): 5 s on 16 vCPUs (AMD EPYC).", "PBEsol single point, with a search for lower electronic states, in the DFT code, 8 runs (107 to 144 atoms): 20 to 25 s each on one H100.", "RPBE stresses of the perfect crystal, for its lattice, in the DFT code (1 atoms): 5 s on 16 vCPUs (AMD EPYC).", "RPBE single point, with a search for lower electronic states, in the DFT code, 8 runs (107 to 144 atoms): 22 to 33 s each on one H100.", "r²SCAN single point, with a search for lower electronic states, in the DFT code, 2 runs (108 to 144 atoms): 42 to 49 s each on one H200.", "PBEsol single point, with a search for lower electronic states, in the DFT code, 2 runs (108 to 144 atoms): 110 to 323 s each on 16 vCPUs (AMD EPYC).", "RPBE single point, with a search for lower electronic states, in the DFT code, 2 runs (108 to 144 atoms): 113 to 300 s each on 16 vCPUs (AMD EPYC).", "r²SCAN relaxations of forms, paths and saddles in the DFT code, 6 runs (107 to 108 atoms): 319 to 1,277 s each on 8 vCPUs (AMD EPYC 9755, Intel Xeon)."]}